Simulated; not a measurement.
{"formula": "Mn(H2PO4)2·2H2O", "space_group": "P2_1/c", "property": "band gap", "method": {"name": "HSE06, without phonons or spin–orbit coupling", "program": "dft", "known_error": "We have no test on such salts of divalent manganese, and in our tests on ten ionic halides without moments, to which it gave 4 to 6 eV, HSE06 was 1.1 to 2.6 eV narrower than the measured band gap."}, "notes": ["Excitations within a partly filled d shell can absorb light far below this gap.", "Coordinates of k are in the reciprocal axes of the conventional cell.", "The remaining notes are on the crystal's structure and ground state.", "r²SCAN+U+rVV10 can choose the wrong magnetic order, or give one to a crystal that really has none."], "structure": {"cell": {"a": 5.261, "b": 10.183, "c": 8.67, "beta": 124.43}, "sites": [["Mn", "2a", 0, 0, 0], ["H", "4e", 0.1205, 0.2235, 0.5096], ["H", "4e", 0.4485, 0.609, 0.0945], ["H", "4e", 0.3962, 0.0458, 0.7194], ["H", "4e", 0.3849, 0.5772, 0.3223], ["P", "4e", 0.0959, 0.7157, 0.8383], ["O", "4e", 0.0232, 0.169, 0.8571], ["O", "4e", 0.1394, 0.17, 0.614], ["O", "4e", 0.1371, 0.6368, 0.3637], ["O", "4e", 0.4076, 0.6424, 0.9741], ["O", "4e", 0.4917, 0.0363, 0.2198]], "relaxed_in": "r²SCAN+U+rVV10 (U = 1.7 eV on Mn)", "starting_structure": "a measured one from the Crystallography Open Database"}, "values": {"band_gap_eV": 5.78, "gap_type": "indirect, but nearly direct", "valence_top_at": "zone-boundary point k = (0.5, 0, −0.5)", "conduction_bottom_at": "Γ", "least_direct_gap_eV": 5.81, "least_direct_gap_at": "Γ", "sizes_of_the_largest_moments_within_atomic_spheres_μB": {"Mn": 4.3}}, "ground_state": {"method": "r²SCAN+U+rVV10", "program": "dft", "energy_above_hull_meV_per_atom": 0, "band_gap_eV": 4.57, "magnetic_order": "antiferromagnetic"}, "run_times": {"this_property": ["HSE06 single point with band energies (42 atoms, 12 k-points, bands at 5 k-points, spin-polarised): 63 s on 16 vCPUs (AMD EPYC)."]}}